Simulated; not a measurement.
{"formula": "MgFe2O4", "space_group": "C2/m", "property": "relaxed structure and formation energy", "method": {"name": "r²SCAN+U (U = 2.5 eV on Fe)", "program": "dft", "known_error": "On oxides and halides with a U in our tests, it missed measured formation enthalpies by 0.03 eV per atom and volumes by 1% on average. Its competing phases and elements may have used any of our builds. Put on one zero, their energies agreed within 0.13 meV per atom in nine of ten, but about one magnetic run in fifty ended in another state."}, "notes": ["A learned potential took the relaxation's first steps, and DFT finished it. No distortion of lower symmetry was looked for, except any that an order of spins or orbitals brings, so the crystal may be unstable against one.", "The hull is built from a list of measured and predicted phases of these elements, in the same method. Most of those were relaxed by a learned potential and then loosely by DFT, which in a few left the potential's cell as it was.", "The energies of the metals with a U, and of O₂, F₂ and Cl₂, each have a shift that is fitted to measured formation enthalpies.", "A label such as O1 counts that element's sites, in the structure's order.", "The formation energy is relative to hcp Mg, Fe's fitted energy and O₂'s fitted energy.", "Its gap is called direct or indirect in the zone of the magnetic cell, which is twice as large as the crystal's primitive cell and folds its bands.", "In our tests on oxides, the gap in r²SCAN with a U missed measured ones by 0.5 eV on average, and was about as often too wide as too narrow.", "r²SCAN+U can choose the wrong magnetic order, or give one to a crystal that really has none."], "caution": "Some of these results are doubtful; see the notes after them.", "values": {"formation_energy_eV_per_atom": -2.01, "energy_above_hull_meV_per_atom": 101, "band_gap_eV": 2.49, "gap_is_direct": false, "least_direct_gap_eV": 2.56, "density_g_per_cm3": 4.54, "volume_Å3_per_atom": 10.46, "magnetic_order": "antiferromagnetic", "kind_of_order_is_decided_in_this_method": true, "net_moment_μB_per_formula_unit": 0.0, "dimensions_of_bonding": 3, "is_polar": false, "nearest_neighbours_Å": {"Fe–O": 1.92, "Mg–O": 2.06}, "neighbours": {"Mg": "6 O (2 at 2.06 and 4 at 2.12 Å) [MgO₆ octahedron, angles 82 to 98°]", "Fe": "6 O at 1.92 to 2.23 Å [FeO₆ octahedron, uneven bonds, angles 78 to 109°]", "O1": "3 Fe (2 at 1.92 and 1 at 2.16 Å) and 1 Mg at 2.06 Å", "O2": "3 Fe (1 at 1.93 and 2 at 2.23 Å) and 2 Mg at 2.12 Å"}, "shortest_distances_of_other_pairs_Å": {"Mg–Fe": 2.8, "Mg–Mg": 2.99, "Fe–Fe": 2.99}, "lowest_mixture_of_other_formulas": [{"formula": "Fe2O3", "space_group": "R-3c", "share_of_atoms": 0.714, "formation_energy_eV_per_atom": -1.703, "structure_is_from": "the Materials Project"}, {"formula": "MgO", "space_group": "Fm-3m", "share_of_atoms": 0.286, "formation_energy_eV_per_atom": -3.047, "structure_is_from": "the Materials Project"}], "energy_above_that_mixture_meV_per_atom": 76}, "measured": ["Measured on MgFe2O4 (spinel, Fd-3m): density 4.52 g/cm³ (given as specific gravity).", "Measured on MgFe2O4 (cubic, Fd-3m): density 4.52 g/cm³.", "Measured on MgFe2O4 (spinel, Fd-3m): density 4.522 g/cm³ (low-temperature form, X-ray density).", "Measured on MgFe2O4 (Fd-3m): formation enthalpy -349.9 kcal/mol (298 K).", "Measured on MgFe2O4 (Fd-3m): formation enthalpy -341.4 kcal/mol (298 K).", "Measured on MgFe2O4 (Fd-3m): formation enthalpy -1438 kJ/mol, or -2.1292 eV/atom (298 K).", "Measured on MgFe2O4 (spinel, Fd-3m): saturation moment per atom 0.157 μB.", "Measured on MgFe2O4 (spinel, Fd-3m): saturation moment per atom 0.157 μB (extrapolated to 0 K).", "Measured on MgFe2O4 (P4122): volume 9.98 Å³/atom (diffraction)."], "structure": {"cell": {"a": 10.798, "b": 2.986, "c": 5.079, "beta": 116.66}, "sites": [["Mg", "2a", 0, 0, 0], ["Fe", "4i", 0.2904, 0, 0.2933], ["O", "4i", 0.1333, 0, 0.4452], ["O", "4i", 0.3611, 0, 0.0053]], "relaxed_in": "r²SCAN+U (U = 2.5 eV on Fe)", "before_relaxation": {"source": "a calculated one from the Alexandria database", "space_group": "C2/m", "cell": {"a": 11.012, "b": 3.011, "c": 5.129, "beta": 116.8}, "sites": [["Mg", "2a", 0, 0, 0], ["Fe", "4i", 0.2842, 0, 0.2877], ["O", "4i", 0.1332, 0, 0.4425], ["O", "4i", 0.3596, 0, 0.0043]]}}, "notes_on_the_results": {"notes": ["Through its 6 O, Mg shares faces with 2 Fe, edges with 2 Mg, and corners with 12 Fe. Through its 6 O, Fe shares a face with 1 Mg, edges with 6 Fe, and corners with 6 Mg.", "The crystal lies 101 meV per atom above another structure of this formula, one from the Materials Project in space group P4_122. That structure has a formation energy of −2.111 eV per atom and 10.5 Å³ per atom, and is listed with 28 atoms in its primitive cell. On its own mesh of k-points, that structure's gap is 2.4 eV in r²SCAN+U (a full calculation may find another magnetic order, and a gap that differs by about 1 eV). The Materials Project or the COD lists a sample in that space group.", "In its magnetic order, a distortion strains the crystal by up to 0.2% and shifts atoms by up to 0.01 Å, which is averaged out in the structure that is given.", "Occupations of the d shells' natural orbitals, out of 1 for each spin, with U = 2.5 eV on Fe: Fe, majority 1.00 × 3, 0.99 × 2 and minority 0.26, 0.25, 0.12, 0.10 × 2."]}, "run_times": {"relaxation_and_ground_state": ["The learned potential PET-OMat, first guess at the structure, which DFT may not use (7 atoms): 8 s on 4 vCPUs (AMD EPYC).", "r²SCAN+U single point, 18 runs: from 7 s (7 atoms, 135 k-points, light settings) to 26 s (7 atoms, 512 k-points, spin-polarised) on 4 vCPUs (Intel Xeon), summing to 4.0 min.", "r²SCAN+U single point, 7 runs (spin-polarised): from 6 s (28 atoms, 32 k-points, light settings) to 45 s (28 atoms, 160 k-points) on 16 vCPUs (Intel Xeon), summing to 2.6 min.", "r²SCAN+U relaxation (7 atoms, 135 k-points, spin-polarised, 6 steps): 20 s on 4 vCPUs (Intel Xeon).", "r²SCAN+U relaxation, 4 runs (spin-polarised): from 15 s (14 atoms, 64 k-points, 6 steps) to 22 s (28 atoms, 36 k-points, 5 steps) on 16 vCPUs (Intel Xeon), summing to 69 s.", "r²SCAN+U single point with band energies, 3 runs (14 atoms, 320 k-points, spin-polarised): from 20 s (bands at 15 k-points) to 35 s (bands at 60 k-points) on 16 vCPUs (Intel Xeon), summing to 90 s.", "Together these used 1.7 vCPU-hours."]}}